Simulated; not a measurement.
{"formula": "MgZnPtO4", "space_group": "Imma", "property": "surface energy and band edges", "of": {"face": "(1 0 1)", "termination": "half a plane of Mg, with Zn at 0.72 Å beneath it as cut"}, "method": {"name": "r²SCAN on a slab, with HSE06 for the band edges that are marked so", "program": "dft", "known_error": "In our tests on ten faces, ionisation energies were on average 0.4 eV off in HSE06 and 0.8 in r²SCAN, and up to 1.1 and 1.7 too low (MgO), and seven faces' affinities 0.3 and 0.4 eV off on average, and up to 0.9 and 1.2; the surface energy is untested."}, "notes": ["The band edges are the crystal's own, and leave out the face's states in the gap.", "The cut leaves half of one plane on each side, and a face that ends in a whole plane can have very different values.", "The cut breaks 9.5 Mg–O (2.04 to 2.11 Å) and 6.3 Zn–O (2.06 Å) bonds per nm², for the two new faces together.", "The slab is bare and stoichiometric. A learned potential (PET-OMat) chose its cut and starting positions, from which r²SCAN relaxed it, with its middle held. A reconstruction may have been missed.", "The values leave out spin–orbit coupling.", "The remaining notes are on the crystal's structure and ground state.", "The gap of an oxide of Zn, Cd, In or tetravalent Sn in r²SCAN is often half the real one."], "structure": {"cell": {"a": 5.913, "b": 6.125, "c": 8.488}, "sites": [["Mg", "4c", 0.25, 0.25, 0.25], ["Zn", "4e", 0, 0.25, 0.6479], ["Pt", "4a", 0, 0, 0], ["O", "8h", 0, 0.0215, 0.2384], ["O", "8i", 0.2263, 0.25, 0.0025]], "relaxed_in": "r²SCAN", "starting_structure": "a calculated one from the Alexandria database", "slab": {"atoms": 140, "thickness_A": 24.3, "surface_cell": {"a": 6.01, "b": 10.54, "gamma": 91.3}}}, "values": {"surface_energy_J_per_m2": 1.38, "ionisation_energy_eV": 4.04, "electron_affinity_eV": 2.68, "ionisation_energy_hse06_eV": 4.92, "electron_affinity_hse06_eV": 2.23, "gap_at_face_eV": 1.13, "filled_surface_states_above_valence_top_eV": 0.23, "tensile_surface_stress_averaged_over_directions_N_per_m": -1.3, "outer_atoms_move_out_from_slab_middle_A": {"Mg": -0.2}}, "ground_state": {"method": "r²SCAN", "program": "dft", "energy_above_hull_meV_per_atom": 0, "magnetic_order": "none"}, "run_times": {"this_property": ["The learned potential PET-OMat, first guess at the structure, which DFT may not use (14 atoms): 8 s on 4 vCPUs (AMD EPYC).", "The learned potential PET-OMat, screening and relaxations of candidate slabs, 3 runs (at most 128 atoms): from 3.9 min (1 face) to 8.8 min (12 faces) on 16 vCPUs, summing to 17 min.", "r²SCAN single point, 13 runs: from 19 s (84 atoms, 4 k-points, cell with vacuum) to 5.8 min (70 atoms, 81 k-points, cell with vacuum) on 16 vCPUs, summing to 20 min.", "r²SCAN single point, 4 runs: from 9 s (14 atoms, 80 k-points) to 39 s (42 atoms, 9 k-points, cell with vacuum) on 4 vCPUs (Intel Xeon), summing to 72 s.", "r²SCAN single point, 3 runs: from 13 s (28 atoms, 128 k-points) to 31 s (84 atoms, 8 k-points, cell with vacuum) on 16 vCPUs, summing to 73 s.", "r²SCAN single point, 2 runs: 19 s (28 atoms, 40 k-points) and 27 s (14 atoms, 200 k-points) on 4 vCPUs (Intel Xeon).", "r²SCAN relaxation in a fixed cell (84 atoms, 6 k-points, cell with vacuum, 6 steps): 30 s on 16 vCPUs (AMD EPYC).", "r²SCAN relaxation in a fixed cell, 5 runs (cell with vacuum): from 16 s (42 atoms, 9 k-points, 5 steps) to 2.1 min (140 atoms, 6 k-points, 5 steps) on 16 vCPUs (Intel Xeon), summing to 6.5 min.", "r²SCAN single point with band energies, 3 runs (cell with vacuum): from 96 s (70 atoms, 25 k-points, bands at 22 k-points) to 6.5 min (140 atoms, 16 k-points, bands at 16 k-points) on 16 vCPUs (Intel Xeon), summing to 14 min.", "r²SCAN single point with band energies, 2 runs (14 atoms, bands at 1 k-point): 6 s (48 k-points) and 9 s (5×5×5 k-mesh) on 4 vCPUs (Intel Xeon).", "HSE06 single point with band energies (14 atoms, 5×5×5 k-mesh, bands at 2 k-points): 33 s on 16 vCPUs (Intel Xeon).", "HSE06 single point, 3 runs (cell with vacuum): from 2.0 min to 6.0 min (both of those: 84 atoms, 4 k-points) on 16 vCPUs (Intel Xeon), summing to 10 min.", "Together these used 19 vCPU-hours.", "These runs were for 5 cuts of its faces together."]}}